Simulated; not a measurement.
{"subject": "Diffusion of one Al adatom on fcc Co(111)", "series": ["Adatoms on fcc Co(111), in which the adatom changes", "Al adatoms on metals' close-packed faces, in which the substrate's metal changes"], "substrate": "The cell has Co₆₄ and one adatom, in 10.06 × 10.06 Å at 60°, and is 21.9 Å high. It was cut from the fcc crystal (a = 3.557 Å in RPBE), with close-packed rows along x, and its lowest 32 atoms are held. In RPBE the slab's moments of over 0.3 μB are all parallel. The clean slab was relaxed in each semilocal method, also from one random shake, which found nothing lower by over 0.02 eV. No other reconstruction was tried, whatever the real face does.", "method": {"RPBE": "Plane-wave PAW in the DFT code, with a cutoff of 420 eV (the middle of a smooth one), 3 × 3 k-points centred on Γ, Gaussian smearing of 0.15 eV extrapolated to zero, and a dipole correction. Spin is collinear, with a free moment. Each site and saddle is converged to 0.03 eV/Å on DFT's own forces, and each saddle's DFT curvature along its path is negative or nearly zero, unless a doubt says otherwise. Forces had an SCF tolerance of 1e-6 eV an atom, which is looser than the default. Each energy had the default, and the program's search for lower electronic states. In a magnetic slab that search keeps the order of the slab's moments.", "r²SCAN+rVV10": "Converged in the same way at its own lattice constant (-1.5%), with a cutoff of 510 eV. RPBE's points didn't give its barriers, so it had a search of its own, from those paths.", "search": "The learned potential PET-OMat-S v1.0.0, corrected to this case's 10 RPBE points, proposed the structures. From 6 unlike places it found 2 sites and traced 2 paths between sites, and 4 exchanges with one surface atom, of which DFT followed the lowest if it came within about 0.6 eV of the hops. Every energy here is DFT's, but which sites a saddle joins, and the stability of each point in other directions, rest on that corrected potential. An exchange that DFT didn't follow can still end far below the adatom's lowest site.", "left_out": "The energies have no zero-point or thermal part, and no spin–orbit coupling. The cell is neutral, and the surface has no defects but those named."}, "known_errors": ["Against 87 measured barriers on flat faces, mostly of metals, r²SCAN+rVV10's median error is 26% (0.08 eV), more often too high than too low, which misses our mark of 20%. Between cases that share an adatom or a substrate and differ by over 0.1 eV, it has the right order in 169 of 186 pairs, with a mean error of 47% of the mean difference. The measurements have errors too, and those of different laboratories sometimes differ severalfold. On the 67 that all three have, the median errors are 25% in r²SCAN+rVV10, 26% in PBEsol and 19% in RPBE.", "Against 26 measured adsorption energies of metal atoms, nearly all on metals, r²SCAN+rVV10's median error is 26% (0.53 eV; always guessing the measured median gives 15%), and it binds too strongly in 21. That misses our mark of 10%.", "A harder search from other starts, begun on another potential, was made for 24 random cases of this sort. It changed none of 31 barriers by over 0.03 eV, and 2 more had a value in only one of the searches. Rearranged structures are only met by chance, and it met one over 0.1 eV below the usual search's lowest in 1 of those cases. In one its lowest site was 1.6 eV (20%) higher.", "In 15 random cases on flat metals, two more layers with a finer k-mesh and more vacuum changed barriers by a mean of 0.01 eV (2% of their mean size) and at most 0.03 eV, and adsorption energies by a mean of 0.04 eV (1% or less of their mean size) and at most 0.14 eV. In 1 case the larger cell gave no barrier. In one more the two cells' lowest sites were unlike structures, 2.8 eV apart.", "In 11 random cases on flat metals, a wider cell changed barriers by a mean of 0.01 eV (3% of their mean size) and at most 0.07 eV, and adsorption energies by a mean of 0.04 eV (1% of their mean size) and at most 0.11 eV. In one more the two cells' lowest sites were unlike structures, 1.1 eV apart."], "meanings": "An adsorption energy is from the clean slab and the free atom, and is negative where the atom binds. A barrier for hopping is the highest saddle on the lowest route that was found from the adatom's lowest site to a copy of it, less that site's energy. A structure counts as rearranged, and not as a site, if an atom of the slab has left its place, or if the adatom lies over 2 Å below where it would touch the slab from above (by covalent radii).", "energies_eV": {"barrier for hopping, in the easiest direction": {"RPBE": 0.05, "r²SCAN+rVV10": 0.144}, "adsorption energy": {"RPBE": -3.159, "r²SCAN+rVV10": -4.074}}, "rates_per_second": {"about": "At 25, 100, 250 and 400 °C, for crossing one copy of that saddle from the site that its barrier counts from, by transition-state theory with no tunnelling or recrossing. Every method takes RPBE's prefactors, which treat the adatom alone, on a held slab, as a quantum harmonic oscillator. The prefactors haven't been checked against measurements, and an error of 0.1 eV in a barrier changes a rate 49-fold at 25 °C and 5.6-fold at 400 °C.", "hopping, in the easiest direction": {"prefactor": "2.2e12, 2.2e12, 2.2e12, 2.2e12 (from vibrations of 3.2, 3.2 and 7.9 THz at the site, and 4.6 and 8.0 THz across the saddle)", "RPBE": "3.1e11, 4.6e11, 7.3e11, 9.3e11", "r²SCAN+rVV10": "8.1e9, 2.5e10, 9.0e10, 1.8e11"}}, "routes_in_RPBE": {"barrier for hopping, in the easiest direction": "Routes of this height span the whole plane. On the corrected potential one of them has 2 moves, of 1.5 and 1.4 Å, and advances by (-1.3, -2.2) Å."}, "sites_and_saddles_in_RPBE": {"lowest site": {"place": "an fcc hollow (above no atom of the second layer)", "nearest_neighbours_A": "3 Co at 2.42", "height_over_the_clean_slab's_outermost_atom_A": 1.92, "most_displaced_atom_of_the_slab": "Co, by 0.03 Å", "adatom's_Bader_charge_e": 0.84, "adatom's_Hirshfeld_moment_muB_along_the_top_layer's": 0.06, "change_in_the_work_function_eV": -0.39, "atoms_around_the_adatom_A": "Al 0.00 0.00 0.00; Co 0.00 1.48 -1.91; Co 1.28 -0.74 -1.91; Co -1.29 -0.74 -1.91; Co 2.50 1.44 -1.90; Co -2.50 1.44 -1.90; Co 0.00 -2.89 -1.90; Co -1.26 0.73 -3.90; Co 1.26 0.73 -3.90; Co 0.00 -1.46 -3.90"}, "saddle of the hop": {"energy_over_the_lowest_site_eV": 0.05, "place": "a bridge", "nearest_neighbours_A": "2 Co at 2.35, 1 Co at 2.71", "height_over_the_clean_slab's_outermost_atom_A": 1.9, "most_displaced_atom_of_the_slab": "Co, by 0.07 Å", "adatom's_Bader_charge_e": 0.84, "adatom's_Hirshfeld_moment_muB_along_the_top_layer's": 0.03, "change_in_the_work_function_eV": -0.39, "adatom's_rough_share_of_the_motion_along_the_path": 0.98, "atoms_around_the_adatom_A": "Al 0.00 0.00 0.00; Co 0.80 1.06 -1.93; Co -0.52 -1.23 -1.93; Co -1.72 0.99 -1.85; Co 1.99 -1.15 -1.85; Co -0.49 3.18 -1.89; Co -3.00 -1.17 -1.89; Co -0.49 0.28 -3.88; Co 3.29 1.00 -1.90; Co 0.77 -3.36 -1.90"}, "other site 1": {"energy_over_the_lowest_site_eV": 0.041, "place": "an hcp hollow (above an atom of the second layer)", "nearest_neighbours_A": "1 Co at 2.41, 2 Co at 2.42", "height_over_the_clean_slab's_outermost_atom_A": 1.9, "most_displaced_atom_of_the_slab": "Co, by 0.04 Å", "adatom's_Bader_charge_e": 0.85, "adatom's_Hirshfeld_moment_muB_along_the_top_layer's": 0.01, "change_in_the_work_function_eV": -0.39, "atoms_around_the_adatom_A": "Al 0.00 0.00 0.00; Co 1.28 0.73 -1.90; Co -1.30 0.73 -1.90; Co -0.01 -1.50 -1.90; Co -0.01 2.87 -1.88; Co 2.49 -1.46 -1.88; Co -2.51 -1.46 -1.88; Co -0.01 -0.01 -3.87"}}, "in_the_other_searches": {"r²SCAN+rVV10": {"lowest site": {"place": "an fcc hollow (above no atom of the second layer)", "nearest_neighbours_A": "3 Co at 2.37", "size_of_the_adatom's_moment_muB": 0.14}, "saddle of the easiest hop": {"place": "an hcp hollow (above an atom of the second layer)", "nearest_neighbours_A": "2 Co at 2.37, 1 Co at 2.38", "size_of_the_adatom's_moment_muB": 0.14}}}, "clean_surface": {"work_function_eV": {"RPBE": 4.82, "r²SCAN+rVV10": 5.2}, "top_layer's_d_band_centre_from_the_Fermi_level_eV": {"RPBE": {"Co": -1.34}}, "largest_Hirshfeld_moment_of_an_atom_muB": {"RPBE": 1.76, "r²SCAN+rVV10": 1.86}}, "free_atom": {"moment_muB": {"RPBE": 1.0, "r²SCAN+rVV10": 1.0}}, "run_times": ["r²SCAN+rVV10 relaxation of a bulk metal in the DFT code (1 atoms): 13 s on 8 vCPUs (AMD EPYC).", "r²SCAN+rVV10 relaxation of a clean slab (64 atoms): 470 s on 16 vCPUs (AMD EPYC).", "RPBE relaxation of a bulk metal in the DFT code (1 atoms): 6 s on 8 vCPUs (AMD EPYC).", "RPBE relaxation of a clean slab, 2 runs (64 atoms): 52 to 285 s each on 16 vCPUs (Intel Xeon).", "search for sites and paths on the learned potential PET-OMat-S v1.0.0 (65 atoms): 82 s on 8 vCPUs (AMD EPYC).", "RPBE single points that steer the search in the DFT code, 3 runs (65 atoms): 12 to 17 s each on one H100.", "search for sites and paths on the learned potential PET-OMat-S v1.0.0, corrected to the DFT points so far, 5 runs (65 atoms): 61 to 163 s each on 8 vCPUs (AMD EPYC, Intel Xeon).", "RPBE points that settle a minimum, and its search for lower states, in the DFT code, 2 runs (65 atoms): 30 to 33 s each on one H100.", "RPBE points that settle a saddle, and its search for lower states, in the DFT code (65 atoms): 27 s on one H100.", "RPBE single point of a clean slab, with the search for lower states, in the DFT code (64 atoms): 154 s on 16 vCPUs (AMD EPYC).", "RPBE states of a free atom in the DFT code (1 atoms): 41 s on 8 vCPUs (AMD EPYC).", "RPBE single points for the adatom's vibrations in the DFT code, 2 runs (65 atoms): 25 to 32 s each on one H100.", "r²SCAN+rVV10 single point of a clean slab, with the search for lower states, in the DFT code (64 atoms): 532 s on 16 vCPUs (Intel Xeon).", "r²SCAN+rVV10 states of a free atom in the DFT code (1 atoms): 249 s on 8 vCPUs (AMD EPYC).", "r²SCAN+rVV10 points that settle a minimum, and its search for lower states, in the DFT code, 2 runs (65 atoms): 31 to 34 s each on one H100.", "r²SCAN+rVV10 points that settle a saddle, and its search for lower states, in the DFT code (65 atoms): 54 s on one H100.", "r²SCAN+rVV10 single points that steer the search in the DFT code (65 atoms): 16 s on one H100."]}